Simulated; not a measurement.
{"formula": "NiV2O6", "space_group": "P-1", "property": "infrared spectrum", "method": {"name": "PBEsol+U (U = 6.2 eV on Ni and 2.4 eV on V), from the harmonic vibrations at Γ and the Born charges", "program": "dft", "known_error": "In our tests of r²SCAN on 200 measured infrared and Raman lines of 41 crystals, half of the frequencies were within 1.6% and nine in ten within 7%, soft ones worst, but no intensity was compared with a measurement; none of those tests was in PBEsol+U."}, "notes": ["By symmetry, the optical modes are 39Ag, seen in Raman spectra alone; and 39Au, seen in infrared spectra alone.", "The lines are at their harmonic, transverse frequencies. Stability away from Γ wasn't calculated. Only some are described one by one, mostly the strongest. Intensities are areas, averaged over directions and for a mole of the formula as it's written. A relative one has the largest as 100, and is null where symmetry forbids the line. Only the main shares of the kinetic energy are given. A line with no motion named may still stretch bonds.", "The remaining notes are on the crystal's structure and ground state.", "In our tests on oxides of divalent Mn or Ni, the gap in r²SCAN with a U was mostly too narrow, by up to 1.8 eV.", "r²SCAN+U can choose the wrong magnetic order, or give one to a crystal that really has none."], "caution": "Some of these results are doubtful; see the notes after them.", "values": {"infrared_active_lines": 39, "strongest_line_cm-1": 587, "its_intensity_km_per_mol": 1359, "total_intensity_km_per_mol": 10158, "highest_polar_longitudinal_frequency_cm-1": 1023, "lines": [{"frequency_cm-1": 107, "symmetry": "Au", "relative_intensity": 0, "raman_active": false, "kinetic_energy": "V 36%, Ni 35%, O 29%"}, {"frequency_cm-1": 307, "symmetry": "Au", "relative_intensity": 28, "raman_active": false, "kinetic_energy": "O 59%, V 32%"}, {"frequency_cm-1": 426, "symmetry": "Au", "relative_intensity": 33, "raman_active": false, "kinetic_energy": "O 89%"}, {"frequency_cm-1": 554, "symmetry": "Au", "relative_intensity": 32, "raman_active": false, "kinetic_energy": "O 68%, V 32%", "motion": "stretches V–O"}, {"frequency_cm-1": 587, "symmetry": "Au", "relative_intensity": 100, "raman_active": false, "kinetic_energy": "O 73%, V 26%", "motion": "stretches V–O"}, {"frequency_cm-1": 690, "symmetry": "Au", "relative_intensity": 99, "raman_active": false, "kinetic_energy": "O 75%, V 24%", "motion": "stretches V–O"}, {"frequency_cm-1": 762, "symmetry": "Au", "relative_intensity": 36, "raman_active": false, "kinetic_energy": "O 82%, V 18%", "motion": "stretches V–O"}, {"frequency_cm-1": 782, "symmetry": "Au", "relative_intensity": 82, "raman_active": false, "kinetic_energy": "O 79%, V 21%", "motion": "stretches V–O"}, {"frequency_cm-1": 825, "symmetry": "Au", "relative_intensity": 78, "raman_active": false, "kinetic_energy": "O 76%, V 23%", "motion": "stretches V–O"}, {"frequency_cm-1": 995, "symmetry": "Ag", "relative_intensity": null, "raman_active": true, "kinetic_energy": "O 79%, V 21%", "motion": "stretches V–O"}], "all_absorbing_lines_cm-1": [107, 135, 139, 168, 176, 181, 186, 196, 222, 232, 234, 248, 260, 272, 293, 304, 307, 329, 337, 347, 358, 373, 376, 390, 408, 426, 450, 459, 516, 554, 587, 669, 690, 762, 782, 825, 858, 960, 990], "their_relative_intensities": [0, 5, 6, 1, 4, 8, 1, 4, 14, 3, 14, 2, 12, 7, 26, 5, 28, 12, 0, 0, 2, 12, 3, 1, 4, 33, 2, 7, 27, 32, 100, 11, 99, 36, 82, 78, 18, 24, 25]}, "structure": {"cell": {"a": 4.793, "b": 7.142, "c": 8.793, "alpha": 102.13, "beta": 90.19, "gamma": 94.42}, "sites": [["Ni", "1a", 0, 0, 0], ["Ni", "2i", 0.0082, 0.0132, 0.6671], ["V", "2i", 0.1176, 0.5828, 0.7632], ["V", "2i", 0.4527, 0.7151, 0.107], ["V", "2i", 0.4545, 0.7145, 0.4688], ["O", "2i", 0.1109, 0.8236, 0.8013], ["O", "2i", 0.1699, 0.8476, 0.1402], ["O", "2i", 0.1691, 0.8458, 0.4807], ["O", "2i", 0.2079, 0.5252, 0.2541], ["O", "2i", 0.2948, 0.5237, 0.5852], ["O", "2i", 0.2946, 0.526, 0.9225], ["O", "2i", 0.3442, 0.1662, 0.3914], ["O", "2i", 0.3458, 0.1648, 0.9912], ["O", "2i", 0.3655, 0.2114, 0.7002]], "relaxed_in": "r²SCAN+U (U = 2.4 eV on Ni and 1 eV on V)", "starting_structure": "a measured one from the Crystallography Open Database"}, "ground_state": {"method": "r²SCAN+U", "program": "dft", "energy_above_hull_meV_per_atom": 0, "magnetic_order": "ferromagnetic", "kind_of_order_is_decided_in_this_method": false}, "notes_on_the_results": {"notes": ["Perturbation theory here doesn't take r²SCAN+U with spin, so the crystal was relaxed again in PBEsol+U, with a U of 6.2 eV on Ni and 2.4 eV on V. These results are for that crystal, and the structure that is given is the one from which it began. The new cell is 0.1% larger, and its gap on the k-mesh is 2.18 eV.", "The second strongest line, at 690 cm⁻¹, is 99% as strong as the strongest, so a small error could make them change places.", "The Born charges, as means over directions and each element's atoms, are 2.63 for Ni, 4.85 for V and −2.06 for O.", "The remaining notes are on the crystal's structure and ground state.", "The magnetic order is undecided, since the lowest states are too close to rank with confidence.", "The gap depends on the order: in r²SCAN+U and on the same k-points, another state, with opposed spins and no net moment, has a gap that is 0.09 eV wider."]}, "run_times": {"this_property": ["PBEsol+U single point, 2 runs (27 atoms, spin-polarised): 19 s (36 k-points) and 49 s (160 k-points) on 16 vCPUs (AMD EPYC).", "PBEsol+U relaxation (27 atoms, 36 k-points, spin-polarised, 6 steps): 50 s on 16 vCPUs (AMD EPYC).", "PBEsol+U single point with band energies, 3 runs (27 atoms, 160 k-points, spin-polarised): from 44 s (bands at 30 k-points) to 87 s (bands at 130 k-points) on 16 vCPUs (AMD EPYC), summing to 3.0 min.", "PBEsol+U DFPT Γ-point phonons, permittivity and Born charges with their ground state (27 atoms, 60 k-points, 160-point k-mesh for the field's response in a reduced basis, spin-polarised): 47 min on 32 vCPUs (AMD EPYC).", "Together these used 27 vCPU-hours."]}}